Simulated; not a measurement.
{"property": "binding energies and charge levels of a defect pair", "host": "α-quartz SiO₂", "formula": "SiO2", "space_group": "P3_221", "defect": "C on a site of O next to an interstitial H", "symbol": "C_O–H_i", "method": "The defects' values and the gaps are calculated by DFT, and not measured. The main ones are the hybrid HSE06's, with PBE0's and r²SCAN's beside them where those were obtained. The program is the DFT code, a plane-wave PAW code, at 420 eV, with one mean-value k-point in each supercell. In every functional the cell is held at r²SCAN's lattice, and the host's sites and the distances between them are r²SCAN's. At each charge r²SCAN relaxed many starts in the small cell (sites, bonds made or broken, spins and random moves), and the best of those in the main cell. HSE06 then relaxed the best few at the charges that might be stable, with further starts where a carrier might settle on one atom. PBE0, whose gap is wider, relaxed HSE06's lowest states again. Charged cells have Kumagai and Oba's correction (Phys. Rev. B 89, 195205), by our own code, with the static permittivity. Band edges are the perfect crystal's in the same functional, a hybrid's from a coarse mesh plus r²SCAN's change to a fine one, and they aren't shifted to the measured gap. As a check of the size, r²SCAN's lowest structures were relaxed again in the large cell. There is no spin–orbit coupling, dispersion term or vibrational energy. Each run's spin is collinear and fixed. Open shells with no net spin were tried only on dangling bonds in a covalent crystal, or where some moments had turned over by themselves. Holes on separate anions were mostly tried only with parallel spins, so their net spin is undecided.", "known_error": "Against 60 measured levels of pairs, most of them in Si and none a deep one in an oxide, this method's HSE06 missed by 0.09 eV on average and by at most 0.42, so close levels or spins may be in the wrong order, and 14 of the 60 came out metastable or at or beyond a band's edge. Against 18 measured binding energies HSE06 missed by 0.21 eV on average and by at most 0.74, nearly always binding too strongly. Other functionals' values weren't checked against measurements. Levels in wide-gap oxides and nitrides are probably less sure, since they move with the share of exact exchange. The large cell moved about 95% of r²SCAN's levels and bindings by 0.09 eV or less, though it tends to move a layered host's further. Searching 61 defects again, with three times the random moves, found a lower state in HSE06 for 5 of them, by 0.2 to 0.5 eV, and at 7 of 183 stable charges.", "definitions": "The two parts are nearest neighbours of their kinds of site, and an interstitial lies beside its partner or on an atom beside it. A binding energy is the separate parts' energy less the pair's, so it's positive where they attract. At a fixed charge the parts share it in the cheapest way that their counted states allow, which may leave a hole (h⁺) or an electron (e⁻) to the crystal. At a given Fermi level each has its own stable charge, and electrons come and go at that level. A neutral defect is the lowest of its neutral state and its charged ones with their carriers given to the crystal, at the band's edge or self-trapped. Each charge has the lowest sites, shape and spin that were found for it, so a level may join states on unlike sites. Levels are thermodynamic. Stable charges, structures and unlabelled values are HSE06's. A level at or just beyond an edge is of a localised state, and may lie inside the real gap, above all where HSE06's is too narrow. Another functional's values are for the same charges, from its own valence band, and may lie outside its own gap. They're left out where no such state was obtained in it, or its lowest isn't counted. A state isn't counted if a carrier has over 30% of its weight spread on the far half of the atoms, so shallow, hydrogen-like levels are missing, and such a donor or acceptor shows as charged across the gap. Nor is one in which the host breaks down at an extreme charge, by joining its anions with more holes than the parts bring or by further atoms leaving their sites, though most that have a milder charge's shape do count, as do most pairs with v_O at +2. Such states weren't searched in full. A state's energy is its cell's less the perfect cell's, with its electrons exchanged at the valence band's top and no reservoir for its atoms. Its nearest atoms are in Å from its middle. An atom's moment is the spin in its share of the cell, which can be a neighbour's dangling bond's. A small v is a vacancy.", "notes_with_values_in_HSE06_unless_they_name_another_method": ["Some of these results are doubtful; see the notes after them."], "band_gap_eV": {"HSE06": 7.78, "PBE0": 8.55, "r2SCAN": 6.6}, "binding_energies": {"at_fixed_charge": [{"reaction": "C_O(0) + H_i(+1) → C_O–H_i(+1)", "binding_eV": {"HSE06": 1.0, "PBE0": 0.99, "r2SCAN": 1.04, "r2SCAN_in_the_large_cell": 1.05}}, {"reaction": "C_O(-1) + H_i(+1) → C_O–H_i(0)", "binding_eV": {"HSE06": 4.51, "PBE0": 4.51, "r2SCAN": 4.52, "r2SCAN_in_the_large_cell": 4.54}}, {"reaction": "C_O(0) + H_i(-1) → C_O–H_i(-1)", "binding_eV": {"HSE06": 4.5, "PBE0": 4.49, "r2SCAN": 4.37, "r2SCAN_in_the_large_cell": 4.37}}], "by_fermi_level_in_HSE06": [{"fermi_level": "the valence band's top", "reaction": "C_O(+2) + H_i(+1) + 2 e⁻ → C_O–H_i(+1)", "doubt": "Undecided, since in HSE06 it would move by +0.6 eV with the rearranged states that aren't counted.", "binding_eV": {"HSE06": -2.92}}, {"fermi_level": "mid-gap", "reaction": "C_O(0) + H_i(+1) + e⁻ → C_O–H_i(0)", "binding_eV": {"HSE06": 3.3}}, {"fermi_level": "the conduction band's bottom", "reaction": "C_O(-2) + H_i(-1) → C_O–H_i(-1) + 2 e⁻", "binding_eV": {"HSE06": -0.29}}], "between_neutral_defects_in_HSE06": {"binding_eV": {"HSE06": 4.98}, "with_their_carriers_in_the_crystal": []}}, "stable_charges_in_HSE06": [1, 0, -1], "charge_transition_levels": [{"transition": "(+1/0)", "above_valence_band_eV": {"HSE06": 1.59, "PBE0": 1.98, "r2SCAN": 0.75, "r2SCAN_in_the_large_cell": 0.76}, "below_conduction_band_in_HSE06_eV": 6.19}, {"transition": "(0/-1)", "above_valence_band_eV": {"HSE06": 5.16, "PBE0": 5.55, "r2SCAN": 4.33, "r2SCAN_in_the_large_cell": 4.34}, "below_conduction_band_in_HSE06_eV": 2.63}], "levels_at_or_just_beyond_an_edge_in_HSE06": [{"transition": "(-1/-3)", "above_valence_band_eV": {"HSE06": 8.12, "r2SCAN": 7.24}, "below_conduction_band_in_HSE06_eV": -0.34}], "parts_alone": {"C_O": {"stable_charges_in_HSE06": [2, 0, -1, -2], "charge_transition_levels": [{"transition": "(+2/0)", "above_valence_band_eV": {"HSE06": 1.96, "PBE0": 2.35, "r2SCAN": 0.99, "r2SCAN_in_the_large_cell": 1.0}, "below_conduction_band_in_HSE06_eV": 5.82}, {"transition": "(0/-1)", "above_valence_band_eV": {"HSE06": 5.11, "PBE0": 5.51, "r2SCAN": 4.23, "r2SCAN_in_the_large_cell": 4.25}, "below_conduction_band_in_HSE06_eV": 2.68}, {"transition": "(-1/-2)", "above_valence_band_eV": {"HSE06": 5.67, "PBE0": 6.07, "r2SCAN": 4.89, "r2SCAN_in_the_large_cell": 4.83}, "below_conduction_band_in_HSE06_eV": 2.11}], "levels_of_metastable_charges_between": [{"transition": "(+2/+1)", "above_valence_band_eV": {"HSE06": 2.23, "PBE0": 2.62, "r2SCAN": 1.33, "r2SCAN_in_the_large_cell": 1.32}, "below_conduction_band_in_HSE06_eV": 5.55}, {"transition": "(+1/0)", "above_valence_band_eV": {"HSE06": 1.69, "PBE0": 2.08, "r2SCAN": 0.66, "r2SCAN_in_the_large_cell": 0.67}, "below_conduction_band_in_HSE06_eV": 6.1}]}, "H_i": {"stable_charges_in_HSE06": [1, -1], "charge_transition_levels": [{"transition": "(+1/-1)", "above_valence_band_eV": {"HSE06": 5.12, "PBE0": 5.52, "r2SCAN": 4.2, "r2SCAN_in_the_large_cell": 4.21}, "below_conduction_band_in_HSE06_eV": 2.66}], "levels_of_metastable_charges_between": [{"transition": "(+1/0)", "above_valence_band_eV": {"HSE06": 5.57, "PBE0": 5.96, "r2SCAN": 4.54, "r2SCAN_in_the_large_cell": 4.53}, "below_conduction_band_in_HSE06_eV": 2.21}, {"transition": "(0/-1)", "above_valence_band_eV": {"HSE06": 4.68, "PBE0": 5.08, "r2SCAN": 3.87, "r2SCAN_in_the_large_cell": 3.89}, "below_conduction_band_in_HSE06_eV": 3.11}]}}, "states": [{"method": "HSE06", "charge": 2, "stable_for_fermi_levels_eV": null, "net_spin_μB": 1, "structure": "One O lies between the sites, with 1 C at 1.44 Å, 2 Si at 1.72 to 1.88 Å and 1 H at 2.13 Å. One C lies 0.50 Å from a 2-fold site of O, with 1 H at 1.09 Å, 1 O at 1.44 Å and 2 Si at 1.88 to 2.06 Å. One H lies between the sites, with 1 C at 1.09 Å and 3 O at 2.13 to 2.52 Å. A 2-fold site of O is empty, 1.06 Å from the O, 2.42 Å from the C and 3.00 Å from the H. Its largest moments, in μB, are 0.54 on C and 0.15 on O.", "energy_eV": {"HSE06": 302.599}, "of_which_Kumagai_Oba_correction_eV": 1.484}, {"method": "HSE06", "charge": 1, "stable_for_fermi_levels_eV": [0.0, 1.59], "net_spin_μB": 0, "structure": "One C lies on a 2-fold site of O, with 1 H at 1.09 Å and 2 Si at 1.88 Å. One H lies between the sites, with 1 C at 1.09 Å, 3 O at 2.33 to 2.72 Å and 3 Si at 2.52 to 2.76 Å. Those two atoms are 1.09 Å apart.", "energy_eV": {"HSE06": 302.286}, "of_which_Kumagai_Oba_correction_eV": 0.388, "nearest_atoms": ["C 0.51 0.08 0.17", "H -0.51 -0.08 -0.17", "Si 0.68 1.48 1.42", "Si 1.76 -1.12 -0.56"], "next_state_found": {"method": "HSE06", "higher_by_eV": {"HSE06": 0.21}, "net_spin_μB": 0, "structure": "One C lies 0.31 Å from a 2-fold site of O, with 1 H at 1.08 Å, 1 O at 1.68 Å and 2 Si at 1.78 to 1.89 Å. One H lies between the sites, with 1 C at 1.08 Å, 3 O at 2.22 to 2.48 Å and 2 Si at 2.44 to 2.53 Å. Those two atoms are 1.08 Å apart."}}, {"method": "HSE06", "charge": 0, "stable_for_fermi_levels_eV": [1.59, 5.16], "net_spin_μB": 1, "structure": "One C lies on a 2-fold site of O, with 1 H at 1.08 Å and 2 Si at 1.80 Å. One H lies between the sites, with 1 C at 1.08 Å, 4 O at 2.40 to 2.80 Å and 3 Si at 2.44 to 2.82 Å. Those two atoms are 1.08 Å apart. Its largest moments, in μB, are 0.77 on C.", "energy_eV": {"HSE06": 303.877}, "of_which_Kumagai_Oba_correction_eV": 0, "nearest_atoms": ["C -0.15 -0.50 0.13", "H 0.15 0.50 -0.13", "Si -1.74 -0.98 -0.56", "Si 0.93 -1.28 1.36"]}, {"method": "HSE06", "charge": -1, "stable_for_fermi_levels_eV": [5.16, 7.78], "net_spin_μB": 0, "structure": "One C lies on a 2-fold site of O, with 1 H at 1.08 Å and 2 Si at 1.73 Å. One H lies between the sites, with 1 C at 1.08 Å, 2 Si at 2.34 to 2.36 Å and 3 O at 2.43 to 2.72 Å. Those two atoms are 1.08 Å apart.", "energy_eV": {"HSE06": 309.033}, "of_which_Kumagai_Oba_correction_eV": 0.345, "nearest_atoms": ["C -0.08 -0.53 0.05", "H 0.08 0.53 -0.05", "Si -1.66 -0.96 -0.50", "Si 0.88 -1.23 1.31"], "next_state_found": {"method": "HSE06", "higher_by_eV": {"HSE06": 0.19}, "net_spin_μB": 0, "structure": "One H lies between the sites, with 1 C at 1.08 Å, 2 O at 2.19 to 2.49 Å and 3 Si at 2.30 to 2.54 Å. One C lies on a 2-fold site of O, with 1 H at 1.08 Å and 2 Si at 1.73 Å. Those two atoms are 1.08 Å apart."}}, {"method": "HSE06", "charge": -2, "stable_for_fermi_levels_eV": null, "net_spin_μB": 1, "structure": "One Si lies between the sites, with 3 O at 1.60 to 1.63 Å and 1 C at 1.87 Å. One O lies between the sites, with 2 Si at 1.67 to 1.74 Å. One C lies 0.39 Å from a 2-fold site of O, with 3 Si at 1.82 to 1.87 Å. One H lies between the sites, with 1 Si at 1.51 Å. A 4-fold site of Si is empty, 1.36 Å from the Si, 2.56 Å from the O and 3.23 Å from the C. A 2-fold site of O is empty, 2.98 Å from the Si, 1.54 Å from the O and 4.83 Å from the C. The two empty sites are 1.62 Å apart. Of the host's other atoms, these have drawn together: Si–Si from 3.06 to 2.55 Å. Its largest moments, in μB, are 0.81 on C.", "energy_eV": {"HSE06": 319.959}, "of_which_Kumagai_Oba_correction_eV": 1.436}, {"method": "HSE06", "charge": -3, "stable_for_fermi_levels_eV": null, "net_spin_μB": 0, "structure": "One Si lies between the sites, with 3 O at 1.63 to 1.65 Å and 1 C at 1.78 Å. One O lies between the sites, with 2 Si at 1.67 to 1.74 Å. One C lies 0.40 Å from a 2-fold site of O, with 3 Si at 1.75 to 1.78 Å. One H lies between the sites, with 1 Si at 1.50 Å. A 4-fold site of Si is empty, 1.45 Å from the Si, 2.60 Å from the O and 3.23 Å from the C. A 2-fold site of O is empty, 3.06 Å from the Si, 1.55 Å from the O and 4.83 Å from the C. The two empty sites are 1.62 Å apart. Of the host's other atoms, these have drawn together: Si–Si from 3.06 to 2.55 Å.", "energy_eV": {"HSE06": 325.28}, "of_which_Kumagai_Oba_correction_eV": 2.832}], "search": {"charges_tried": [-3, -2, -1, 0, 1, 2, 3], "r2SCAN_relaxations_in_the_small_cell": 442, "r2SCAN_relaxations_in_the_main_cell": 36, "HSE06_relaxations": 20}, "host_crystal": {"lattice": "relaxed in r²SCAN", "primitive_cell_Å": ["4.9208 0.0000 0.0000", "-2.4604 4.2615 0.0000", "0.0000 0.0000 5.4165"], "atoms_Å": ["Si 2.3079 0.0000 3.6110", "Si -1.1539 1.9987 1.8055", "Si 1.3064 2.2628 0.0000", "O -1.0889 3.1153 2.9720", "O 0.3069 1.7608 1.1665", "O 0.7820 3.6469 4.7775", "O 3.2424 0.6146 2.4444", "O 1.3715 1.1462 4.2499", "O 2.7673 2.5007 0.6389"], "static_permittivity_in_r2SCAN_xx_yy_zz": [4.4, 4.4, 4.6], "supercells": {"small": {"atoms": 72, "nearest_image_Å": 10.1}, "main": {"atoms": 144, "nearest_image_Å": 13, "matrix": [[-2, 1, 0], [-2, -3, 0], [2, 1, 2]], "k_point": [0.23, -0.23, -0.25]}, "large": {"atoms": 288, "nearest_image_Å": 16.9}}}, "notes_on_the_results": {"notes_with_values_in_HSE06_unless_they_name_another_method": ["C_O–H_i(-3) has more of the host's atoms off their sites than at -1, so its further carriers may be held by the rearranged host as much as by the defect.", "C_O–H_i(-3) has a charge correction of 2.8 eV, so its energy is less sure.", "C_O–H_i(-3) fits a point charge poorly, so its correction may be off by 0.3 eV, by a rough estimate.", "C_O–H_i(+2) has a state in which atoms of the host have joined or left their sites, which isn't counted, whether the host or a guest holds the further holes. It would lie under the less positive charges for a Fermi level below 0.46 eV.", "C_O–H_i(+3) has a state in which atoms of the host have joined or left their sites, which isn't counted, whether the host or a guest holds the further holes. It would lie under the less positive charges for a Fermi level below 1.56 eV.", "C_O(+3) has a state in which atoms of the host have joined or left their sites, which isn't counted, whether the host or a guest holds the further holes. It would lie under the less positive charges for a Fermi level below 0.35 eV.", "C_O(+4) has a state in which atoms of the host have joined or left their sites, which isn't counted, whether the host or a guest holds the further holes. It would lie under the less positive charges for a Fermi level below 1.23 eV."]}, "run_times": ["search of many r²SCAN relaxations, four at a time, in the small cell, 11 runs (72 to 73 atoms): 703 to 2,512 s each on 16 vCPUs (AMD EPYC, Intel Xeon).", "r²SCAN relaxation, in the main cell, 37 runs: 29 to 296 s each on 8 vCPUs (AMD EPYC).", "HSE06 band edges, in the primitive cell (9 atoms): 14 s on 32 vCPUs (AMD EPYC).", "r²SCAN band edges, in the primitive cell, 2 runs (9 atoms): 5 to 16 s each on 32 vCPUs (AMD EPYC).", "HSE06 relaxation, in the main cell, 21 runs: 5 to 23 s each on one H100.", "r²SCAN relaxation, in the large cell: 27 s on 32 vCPUs (AMD EPYC).", "r²SCAN relaxation, in the large cell, 3 runs: 5 to 8 s each on one H100.", "PBE0 relaxation, in the main cell, 4 runs: 5 to 7 s each on one H100.", "PBE0 band edges, in the primitive cell (9 atoms): 12 s on 32 vCPUs (AMD EPYC)."]}